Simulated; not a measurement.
{"formula": "Cu2BeSiS4", "space_group": "I-42m", "property": "point defect", "of": {"defect": "Si vacancy"}, "method": {"name": "r²SCAN supercell at one k-point, searched from several starting structures in PBEsol, corrected for its size, and set against HSE06's band edges", "program": "VASP 6.6.1, with our DFT code for the band edges and the permittivity, and pydefect 0.10.1 for the correction"}, "notes": ["Charges from +2 to −4 were calculated, in a supercell of 48 atoms whose images lie 9.5 Å apart. There, at one mean-value k-point, away from Γ, VASP relaxed 45 defect structures with PBEsol, and then, with r²SCAN, the best at each charge that the defect held. A relaxation stops, often at its first step in the second functional, once it is predicted to gain under 4 meV more in the first or 8 meV in the second, and that gain is counted. One that runs out of steps may have up to 50 meV left. The size correction (after Kumagai and Oba) uses a static permittivity of 8.3 to 8.8 by axis.", "The remaining notes are on the crystal's structure and ground state.", "r²SCAN puts Cu's and Ag's filled d levels too high, so such a compound's gap is typically 0.6 to 1.1 eV too narrow, and can close."], "caution": "Some of these results are doubtful; see the notes after them.", "structure": {"cell": {"a": 5.005, "c": 10.596}, "sites": [["Cu", "4d", 0, 0.5, 0.25], ["Be", "2a", 0, 0, 0], ["Si", "2b", 0, 0, 0.5], ["S", "8i", 0.2493, 0.2493, 0.1158]], "relaxed_in": "r²SCAN", "starting_structure": "a calculated one, made by putting other elements into a structure from the Materials Project or the Crystallography Open Database and relaxing it with the learned potential PET-OMat"}, "values": {"host_band_gap_eV": 2.71, "stable_charges": [0, -1, -2, -3, -4], "further_charges_may_be_stable": true, "transition_levels": [{"charges": "0/-1", "above_valence_band_eV": 0.89, "below_conduction_band_eV": 1.82}, {"charges": "-1/-2", "above_valence_band_eV": 1.39, "below_conduction_band_eV": 1.32}, {"charges": "-2/-3", "above_valence_band_eV": 1.86, "below_conduction_band_eV": 0.85}, {"charges": "-3/-4", "above_valence_band_eV": 2.45, "below_conduction_band_eV": 0.26}], "formation_energy_with_fermi_level_at_valence_band_top_eV": {"+2": 4.18, "0": 3.62, "-1": 4.52, "-2": 5.91, "-3": 7.78, "-4": 10.23}, "formation_energy_with_fermi_level_in_mid_gap_eV": 3.16, "growth_for_these_energies": {"favours_the_defect": "most", "chemical_potentials_from_elements_at_0_K_eV": {"Si": -0.28}, "in_equilibrium_with": ["the phases into which the crystal would decompose, in its place", "solid Cu₄Si from our own calculations", "solid SiS₂ from the Materials Project", "solid Cu₅Si₂S₇ (structure by analogy)"]}, "unpaired_electrons": {"0": null, "-1": null, "-2": null, "-3": 1, "-4": 0}, "capture_of_a_carrier": {"charge_before": -2, "captures": "hole", "zero_phonon_line_eV": 1.39, "relaxation_energy_eV": 0.14, "mean_phonon_energy_meV": null, "huang_rhys_factor": null, "classical_barrier_to_nonradiative_capture_eV": null, "emission_peak_if_radiative_eV": 1.25, "emission_width_at_300_K_eV": 0.2}}, "ground_state": {"method": "r²SCAN", "program": "our DFT code", "energy_above_hull_meV_per_atom": 35, "magnetic_order": "none"}, "notes_on_the_results": {"notes": ["Aligned by the mean electrostatic potential, HSE06's valence-band top lies 0.72 eV below r²SCAN's, and its conduction-band bottom 0.12 eV above r²SCAN's, whose gap is 1.88 eV with the supercell's settings. Unless it is said below, a deep level stays put while those edges move, so its depth changes by that edge's shift.", "No positive state was found to be stable in the gap (though the crossing (+1/0) lies only 0.35 eV inside the valence band).", "At a charge of −4, its 4 nearest S (at first 2.16 Å away) move about 0.1 Å outwards. At a charge of −3, with one unpaired electron, its 4 nearest S (at first 2.16 Å away) move about 0.05 Å outwards. At a charge of −2, with two unpaired electrons, its 4 nearest S (at first 2.16 Å away) move about 0.05 Å outwards. At a charge of −1, with one unpaired electron, its 4 nearest S (at first 2.16 Å away) move by up to 0.1 Å outwards and 0.1 Å inwards. At a charge of 0, with four unpaired electrons, its 4 nearest S (at first 2.16 Å away) move about 0.05 Å inwards.", "At a charge of +2 it or the atoms near it can rearrange, but the best such structure that was found misses being stable by 0.55 eV where it comes nearest: one S atom nearby moves 2.2 Å, into the empty site, and then has 3 S at 2.16 to 2.19 Å.", "These energies put the crystal 20 meV per atom above its competing phases of other formulas, which is within the functional's error, so it is taken as level with them, which narrows the chemical potentials' range or fixes them.", "At a charge of −2 the defect can capture a hole from the valence-band top, which frees 1.39 eV. The atoms then move, by 1.7 amu^½ Å in mass-weighted distance, and give 0.14 eV to phonons, so the emission peaks at 1.25 eV. Of that relaxation, 0.07 eV is the correction for the cell's size, mostly for the ions' polarisation beyond it. The motion and its forces are only those within the cell. They relax too little within the cell for the phonons' energy to be told from noise, but by a classical estimate the band is 0.20 eV wide at half its height at 300 K. As it came, that energy is 24 meV, for a Huang–Rhys factor of 6.1, which is only for information. The two states' parabolas cross 2.7 eV up, which is the classical barrier to capture without light. Any error in HSE06's gap passes into these energies. With so little relaxation the barrier can't be told from noise either. In our tests in GaN, this method's emission peaks were 0.15 to 0.9 eV too low.", "At a charge of −2 or above, the vacancy's holes can bond the anions around it in many ways. So further starting structures brought those anions together, or moved one towards the empty site. The most promising new structures, if any, were also relaxed in r²SCAN, and count where it finds them clearly lower. A still lower one isn't ruled out. The spin isn't settled, since with two unpaired electrons the charge of 0 lies only about 0.02 eV higher than with four; and with three unpaired electrons the charge of −1 lies only about 0.01 eV higher than with one; and with no unpaired electrons the charge of −2 lies only about 0.01 eV higher than with two. That near the conduction-band bottom, and at so high a charge, (−3/−4) may not lie in the gap at all, given the error of the correction for the cell's size.", "These further numbers aren't settled. At a charge of −3 the search for a trapped hole found one that is bound by 1.65 eV, but only 16% of it lies on its leading atom. The distortion that traps the hole costs 0.62 eV, so that its light would peak at 0.44 eV.", "With the Fermi level at the conduction-band bottom, Be on Si's site and a distant vacancy of Be together cost 4.1 eV less, so there this vacancy may turn into such a pair.", "These numbers aren't settled, and are only for information. With the Fermi level at the valence-band top, the formation energy came out at 3.97 eV at a charge of +1.", "With the Fermi level less than 0.15 eV below the conduction-band bottom its energy is below zero, so it would form until it had pushed the Fermi level back.", "The size correction reaches 5.0 eV, so the energy at a charge of −2, −3 and −4 is less sure. The depth of the level (−3/−4) is nearly all the valence-band top's move to HSE06's and the size correction, so it may in truth be shallow. Each charge's spin was chosen at a k-point that splits degenerate levels, and in PBEsol unless another came close there, so a higher one may be the true one. Only the nearest neighbours are listed, so longer bonds may be left out. HSE06 often makes so wide a gap too narrow, by a few tenths of an eV or, in the widest, by over 2 eV, so levels may lie further from one edge or both than is given, and one just inside the true gap may be missed. The edges' error also passes into the formation energies of charged states, and of those with a shallow or localised carrier.", "The remaining notes are on the crystal's structure and ground state.", "The crystal lies 35 meV per atom above another structure of this formula, one from our own calculations in space group I-4."], "on_the_method": {"known_error": "This sort of defect wasn't checked systematically, but donors' levels deeper than 0.1 eV were 0.4 eV from measured ones on average, and anion vacancies' 0.6 eV; formation energies were 0.5 eV off for Schottky and Frenkel pairs, nearly all in halides, and a like calculation of neutral oxygen vacancies was 0.8 eV off."}}, "run_times": {"this_property": ["Our DFT code, r²SCAN single point (8 atoms, 75 k-points): 7 s on 4 vCPUs (AMD EPYC).", "Our DFT code, HSE06 single point with band energies (8 atoms, 75 k-points, bands at 4 k-points): 46 s on 16 vCPUs (AMD EPYC).", "Our DFT code, r²SCAN single point with band energies (8 atoms, 147 k-points, bands at 4 k-points): 11 s on 4 vCPUs (AMD EPYC).", "Our DFT code, r²SCAN DFPT Γ-point phonons, permittivity and Born charges with their ground state (8 atoms, 128 k-points, further k-points of its own for the field's response): 20 s on 16 vCPUs (AMD EPYC).", "pydefect, finite-size charge corrections, 49 runs: 2 to 3 s each on 4 vCPUs, summing to 2.1 min.", "Its runs, timed or not, include those on the perfect crystal, and any on an element, but not those behind its hull of competing phases."]}}